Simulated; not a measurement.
{"formula": "CsLaZn2Cl8", "space_group": "R-3", "property": "refractive index and optical absorption", "method": {"name": "r²SCAN+rVV10 by independent particles, moved to HSE06's gap, without excitons, local fields, phonons or spin–orbit coupling", "program": "dft", "known_error": "In our tests on 54 crystals with direct gaps over 1.2 eV, it missed the refractive index measured below the gap by 3% on average, while Abbe numbers were about a quarter too high, and absorption near the edge was often only half the measured."}, "notes": ["r²SCAN+rVV10 misplaces the f levels of La, so the transitions from or to them are unreliable.", "The onsets rest on HSE06's gap, which is too narrow in such halides, and leave out excitons, which lower a real edge and so take back part of that error. In our tests on five, that gap lay from 1.5 eV under the measured edge of absorption to 0.3 above it.", "Coordinates of k are in the reciprocal axes of the conventional cell.", "The remaining notes are on the crystal's structure and ground state.", "The gap of a halide in r²SCAN+rVV10 is typically 25 to 35% too narrow, by our tests."], "caution": "Some of these results are doubtful; see the notes after them.", "structure": {"cell": {"a": 6.469, "c": 27.936}, "sites": [["Cs", "3a", 0, 0, 0], ["La", "3b", 0, 0, 0.5], ["Zn", "6c", 0, 0, 0.2563], ["Cl", "6c", 0, 0, 0.3344], ["Cl", "18f", -0.0051, 0.3513, 0.4422]], "relaxed_in": "r²SCAN+rVV10", "starting_structure": "a calculated one from the Alexandria database"}, "values": {"refractive_index_at_long_wavelengths": 1.73, "electronic_permittivity": 2.98, "refractive_index_at_589_nm": 1.75, "refractive_index_at_589_nm_by_polarisation": {"across c": 1.74, "along c": 1.76}, "birefringence_at_long_wavelengths": 0.015, "birefringence_at_589_nm": 0.016, "abbe_number": 44, "onset_of_direct_absorption_at_1_per_μm_eV": 5.41, "onset_above_band_gap_eV": 0.15, "onset_of_direct_absorption_at_10_per_μm_eV": 6.44, "direct_absorption_at_589_nm_per_μm": 0, "efficiency_of_an_ideal_solar_cell_0.5_μm_thick_by_direct_absorption_percent": 0.0}, "ground_state": {"method": "r²SCAN+rVV10", "program": "dft", "energy_above_hull_meV_per_atom": 56, "magnetic_order": "none"}, "notes_on_the_results": {"notes": ["Every transition is moved up by 1.34 eV, which makes the least direct gap 5.35 eV, as in HSE06. The band gap in HSE06 is 5.26 eV, and without phonons nothing is absorbed between the two.", "The transition across r²SCAN+rVV10's least direct gap, at a point near k = (0.64, −0.32, 0.71), is forbidden or nearly so: its Kane energy 2|p|²/m is under 0.01 eV. The first transition at that point whose mean Kane energy is 1 eV or more lies 1.81 eV higher.", "Some polarisation reaches 1 per μm at 5.39 eV, and each has done so by 5.48 eV. But they don't all reach it at once until 5.67 eV. By axis, it is first reached at 5.39 eV across c and 5.47 eV along c.", "Up to 12 eV, the mean ε₂, smoothed by 0.1 eV, has peaks of 2.7 at 7.5 eV, 3.1 at 8.7 eV and 4.0 at 10.6 eV.", "Spin–orbit coupling, which is left out, narrows the band gap by 0.09 eV, and may move the onsets by as much."]}, "run_times": {"this_property": ["HSE06 single point with band energies (12 atoms, 25 k-points, bands at 5 k-points): 18 s on 16 vCPUs (Intel Xeon).", "r²SCAN+rVV10 single point with independent-particle optics (12 atoms, 49 k-points, 123 bands, k·p interpolation between the k-points): 44 s on 4 vCPUs (Intel Xeon).", "r²SCAN+rVV10 single point with independent-particle optics (12 atoms, 49 k-points, 1 k-point for the optics, 42 empty bands): 33 s on 4 vCPUs (Intel Xeon).", "Together these used 9.9 vCPU-minutes."]}}